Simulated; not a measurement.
{"formula": "Sr5Bi2Te2S6", "space_group": "P-3m1", "property": "Bader charges", "method": {"name": "r²SCAN+rVV10, with Bader's analysis of the density", "program": "our DFT code", "known_error": "In our tests on over 100 crystals, our DFT code's and VASP's mean charges of an element differed by 0.01 e in the median, and by about 0.3 e at most, in perchlorates, where our DFT code's match a calculation with all the electrons."}, "notes": ["Sites are numbered by element in the order of the structure's list, and are given only where an element's atoms differ by 0.05 e or more.", "A Bader charge is not an oxidation state: in a salt it's usually smaller, and in an alloy it also counts how the atoms share the space.", "Our own script averages the atoms' charges, and gives any maximum of the density on a bond between two like atoms of a non-metal or metalloid to those atoms.", "The values leave out spin–orbit coupling.", "The remaining notes are on the crystal's structure and ground state.", "The ground state's two gaps alone don't show whether spin–orbit coupling has inverted the bands.", "Without spin–orbit coupling, the gap in r²SCAN+rVV10 of a compound of Pb, Bi or Po can be far wider than the real one, as it is in PbTe and Bi₂Te₃.", "With spin–orbit coupling a gap in r²SCAN+rVV10 is usually too narrow, unless the bands are inverted, so it needn't be nearer the real one than the gap without."], "structure": {"cell": {"a": 4.259, "c": 27.577}, "sites": [["Sr", "1a", 0, 0, 0], ["Sr", "2d", "1/3", "2/3", 0.1258], ["Sr", "2d", "1/3", "2/3", 0.7483], ["Bi", "2c", 0, 0, 0.3782], ["Te", "2d", "1/3", "2/3", 0.5577], ["S", "2c", 0, 0, 0.1887], ["S", "2d", "1/3", "2/3", 0.3132], ["S", "2d", "1/3", "2/3", 0.9371]], "relaxed_in": "r²SCAN+rVV10", "starting_structure": "a calculated one, made by putting other elements into a structure from the Materials Project or the Crystallography Open Database and relaxing it with the learned potential PET-OMat"}, "values": {"mean_charges_e": {"Sr": 1.52, "Bi": 0.96, "Te": -0.46, "S": -1.44}, "charges_of_unlike_sites_e": {"S1": -1.52, "S2": -1.26, "S3": -1.52}, "mean_basin_volumes_Å3": {"Sr": 18.8, "Bi": 25.5, "Te": 41.3, "S": 34.2}}, "ground_state": {"method": "r²SCAN+rVV10", "program": "our DFT code", "energy_above_hull_meV_per_atom": 9, "magnetic_order": "none"}, "run_times": {"this_property": ["Our DFT code, r²SCAN+rVV10 single point with Bader charges (15 atoms, 144 k-points): 12 s on 16 vCPUs (AMD EPYC)."]}}